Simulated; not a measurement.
{"fragment": "Mo", "formula": "Mo", "face": "Mo₅Si₃(110)", "about": "Part of a network of reactions for the thermal atomic layer deposition of Mo5Si3 on itself. The slab was cut from the crystal at rev-vdW-DF2's lattice (a = 9.661, c = 4.905 Å), and is 6.8 Å thick, with its lowest 39% of atoms held and Si outermost. In rev-vdW-DF2 it had the lowest surface energy of 18 endings of 3 low-index faces that aren't polar, each in its smallest cell, at chemical potentials midway between those of the film's equilibria with its two neighbouring solids. In rev-vdW-DF2's tests of this slab with Cl, CO and an adatom, a finer k-mesh than the energies' moved an energy of adsorption by up to 0.01 eV (0.7%), a wider cell (where the site was the same) by 0.010 eV (0.5%), and more held layers by 0.11 eV (5.8%), where the percentages are of those energies' mean size.", "method": "Plane-wave PAW DFT. rev-vdW-DF2 made the structures and vibrations, from starts that learned potentials proposed, and r²SCAN+rVV10, optB88-vdW and RPBE are single points on those structures. optB88-vdW is close kin to rev-vdW-DF2, so their agreement shows little, and RPBE has no dispersion, so it binds large fragments too weakly. A star marks what is adsorbed. Each fragment is alone in its cell on a clean face, where a film that grows is crowded and rough. Energies are electronic, with no zero-point energy unless they say so. The slab is Mo30Si24, with its lowest 21 atoms held, in a cell of 1.01 nm² by 20 Å, with a dipole correction. Its k-mesh is 2×2 shifted for structures and 3×3 for energies, which are extrapolated from a Gaussian smearing of 0.2 eV. Each energy had a search for lower electronic states. rev-vdW-DF2's also tested for a magnet, and the other methods have spin only where it found one. Free molecules and solids were relaxed in rev-vdW-DF2 too, in cells and meshes of their own, and each method has one cutoff for them and the slab. Atoms count as bonded within 1.22 times the sum of their covalent radii plus 0.1 Å, and hollows of different stacking aren't told apart. Wavenumbers are with the slab held still, so by the reduced mass the stretch of a bond to one of its atoms is too low, by up to about half where that atom is much the lighter.", "search": "The learned potential PET-MAD relaxed 32 starts, which were made by docking it at random sites. Another learned potential relaxed 48 more starts. DFT relaxed 4 of the proposed structures.", "known_errors": ["Against 9 binding energies of H, O and small molecules on Ru, Rh and Ir, derived from measurements, the mean absolute error was 0.33 eV (29% of the mean size) in rev-vdW-DF2, 0.49 (43%) in r²SCAN+rVV10, 0.33 (29%) in optB88-vdW and 0.29 (25%) in RPBE. In rev-vdW-DF2, all of them were too strong. RPBE's error is mostly that of NH₃ and two alkanes, which it binds too weakly or not at all. In rev-vdW-DF2, 7 differences between them of over 0.2 eV (0.61 on average) were 25% off, and 100% had the right sign. So rev-vdW-DF2 missed our pass mark (0.2 eV and 25%, with differences under 50% off and 85% right in sign). Trends between faces are barely tested. No measured case had a halogen, a precursor or a large ligand, or was on Mo or a compound.", "A random 75 early fragments were searched again, about three times as hard and from another seed. In rev-vdW-DF2 that found a state over 0.1 eV lower (3% of a mean formation energy) in 6 of them, by at most 0.8 eV. The larger ones among them had had about 50 to 65 starts on PET-MAD, where later ones have 112."], "formation_energy_eV": {"reaction": "Mo(solid) → Mo*", "rev-vdW-DF2": 1.62, "r²SCAN+rVV10": 1.6, "optB88-vdW": 1.6, "RPBE": 1.41, "range": "0.21 eV, 13% of their mean size (0.02 eV without RPBE)", "signs": "agree"}, "in_rev-vdW-DF2": {"bonded": "Mo to 3 Mo and 3 Si", "bonds_to_the_slab_Å": {"Mo1–Si(s)": [2.36, 2.41, 2.41], "Mo1–Mo(s)": [2.84, 2.98, 2.98]}, "bader_charge_e": 0.02, "work_function_eV": {"clean": 4.92, "with_it": 4.53}, "d_band_centre_of_the_bonded_atoms_when_clean_eV": -0.35, "largest_move_of_a_slab_atom_Å": 0.15, "wavenumbers_cm-1": "114 181 206", "poses_and_their_eV_above_it_on_the_structures_mesh": [["Mo to 3 Mo and 3 Si", 0.0], ["Mo to 2 Mo and 1 Si", 0.44]], "structure_Å": "Mo1 0.00 0.00 0.68; Mo(s) 0.60 0.64 -2.02; Si(s) -1.12 -1.21 -1.00; Mo(s) -1.95 1.50 -0.98; Mo(s) 1.65 -1.84 -0.98; Si(s) 2.26 0.60 0.09; Si(s) 0.43 2.30 0.09"}, "run_times": ["a search for a fragment's poses with the learned potential PET-MAD (55 atoms): 65 s on 16 vCPUs (AMD EPYC).", "relaxations with a learned potential, and not DFT (55 atoms): 4 s on one shared H100.", "rev-vdW-DF2 relaxation of a slab, 5 runs (54 to 55 atoms): 20 to 144 s each on 16 vCPUs (AMD EPYC, Intel Xeon).", "rev-vdW-DF2 single point on a slab, with a search for lower electronic states, 3 runs (54 to 55 atoms): 11 to 280 s each on 16 vCPUs (AMD EPYC, Intel Xeon).", "r²SCAN+rVV10 single point on a slab, with a search for lower electronic states, 2 runs (54 to 55 atoms): 121 to 190 s each on 16 vCPUs (Intel Xeon).", "optB88-vdW single point on a slab, with a search for lower electronic states, 2 runs (54 to 55 atoms): 24 to 42 s each on 16 vCPUs (AMD EPYC, Intel Xeon).", "RPBE single point on a slab, with a search for lower electronic states, 2 runs (54 to 55 atoms): 21 to 32 s each on 16 vCPUs (AMD EPYC, Intel Xeon).", "rev-vdW-DF2 force constants of an adsorbate by finite differences in the DFT code (55 atoms): 77 s on 16 vCPUs (Intel Xeon)."]}